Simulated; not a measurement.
{"formula": "FePaSi2O8", "space_group": "I-4m2", "property": "band gap", "method": {"name": "HSE06, without phonons or spin–orbit coupling, but for the values that name the coupling", "program": "dft", "known_error": "In our tests on 44 magnetic insulators of 3d metals, HSE06 missed the measured gap, mostly an edge of absorption, by 0.7 eV on average, and was usually too wide."}, "notes": ["Whether the gap is direct is judged in the zone of the magnetic cell, which is twice as large as the crystal's primitive cell and folds its bands.", "Excitations within a partly filled d shell can absorb light far below this gap.", "That is with the moments along c, and is only an estimate, since a magnet's band edges may be other states in the two methods.", "The remaining notes are on the crystal's structure and ground state.", "Few compounds of Pa have been made, so a missing competing phase is likelier than usual.", "r²SCAN+U can choose the wrong magnetic order, or give one to a crystal that really has none."], "values": {"band_gap_eV": 3.37, "gap_type": "indirect", "least_direct_gap_eV": 3.44, "band_gap_with_spin_orbit_eV": 3.32, "sizes_of_the_largest_moments_within_atomic_spheres_μB": {"Fe": 4.2}}, "structure": {"cell": {"a": 6.664, "c": 6.132}, "sites": [["Fe", "2a", 0, 0, 0], ["Pa", "2c", 0, 0.5, 0.25], ["Si", "2b", 0, 0, 0.5], ["Si", "2d", 0, 0.5, 0.75], ["O", "8i", 0.181, 0, 0.6754], ["O", "8i", 0.3108, 0, 0.0784]], "relaxed_in": "r²SCAN+U (U = 2.5 eV on Fe)", "starting_structure": "a calculated one from the Alexandria database"}, "ground_state": {"method": "r²SCAN+U", "program": "dft", "energy_above_hull_meV_per_atom": 110, "band_gap_eV": 2.28, "band_gap_with_spin_orbit_eV": 2.23, "magnetic_order": "antiferromagnetic"}, "notes_on_the_results": {"notes": ["The gap with spin–orbit coupling is HSE06's, less the 0.05 eV that the coupling takes from the gap in r²SCAN+U on this structure."]}, "run_times": {"this_property": ["HSE06 single point with band energies (24 atoms, 32 k-points, bands at 2 k-points, spin-polarised): 4.9 min on 16 vCPUs (Intel Xeon)."]}}